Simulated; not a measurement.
{"formula": "SrHf2F10", "space_group": "C2/c", "property": "band gap under pressure", "method": {"name": "r²SCAN, from cells of slightly less and more volume with the shape and atoms relaxed, at 0 K", "program": "dft", "known_error": "In our tests of r²SCAN on nine mostly stiff crystals without moments, the gap's dE/d ln V was on average 1.0 eV from the measured one and its dE/dP 7 meV per GPa, though a soft crystal's error per GPa can be many times that."}, "notes": ["The slopes leave out spin–orbit coupling, which can change them.", "The remaining notes are on the crystal's structure and ground state.", "The gap of a halide in r²SCAN is typically 25 to 35% too narrow, by our tests."], "structure": {"cell": {"a": 5.783, "b": 15.683, "c": 8.727, "beta": 106.35}, "sites": [["Sr", "4e", 0, 0.0703, 0.25], ["Hf", "8f", 0.1865, 0.3477, 0.0864], ["F", "4e", 0, 0.3111, 0.25], ["F", "4e", 0, 0.8024, 0.25], ["F", "8f", 0.1315, 0.3634, 0.5692], ["F", "8f", 0.1352, 0.2116, 0.0696], ["F", "8f", 0.1893, 0.06, 1.0263], ["F", "8f", 0.2424, 0.4434, 0.2397]], "relaxed_in": "r²SCAN", "starting_structure": "a guess, made by putting other elements into a known structure and scaling its cell"}, "values": {"gap_slope_with_pressure_meV_per_GPa": 60.0, "gap_slope_with_log_volume_eV": -2.57, "least_direct_gap_slope_with_log_volume_eV": -2.57, "hydrostatic_bulk_modulus_GPa": 42.9}, "ground_state": {"method": "r²SCAN", "program": "dft", "energy_above_hull_meV_per_atom": 24, "band_gap_eV": 7.46, "band_gap_with_spin_orbit_eV": 7.44, "magnetic_order": "none"}, "notes_on_the_results": {"notes": ["With 2% less and more volume (steps of 0.02 in ln V), and the shape and atoms relaxed, the pressure changes by +0.88 and −0.83 GPa, which is a bulk modulus of 42.9 GPa. Each 1% of volume changes a by 0.24%, b by 0.45% and c by 0.28%, and the angles too.", "The r²SCAN gap changes by +55 meV when squeezed and by −48 meV when stretched, so dE/d ln V is −2.57 eV and dE/dP is 60.0 meV per GPa.", "The gap stays direct, so the least direct gap has nearly the same slope."]}, "run_times": {"this_property": ["r²SCAN relaxation in a fixed cell, 9 runs (26 atoms, 120 k-points): from 18 s (4 steps) to 70 s (5 steps) on 16 vCPUs, summing to 6.9 min.", "r²SCAN single point with band energies, 3 runs (26 atoms, 24 k-points, bands at 32 k-points): 14 to 20 s each on 16 vCPUs (Intel Xeon), summing to 53 s.", "Together these used 2.1 vCPU-hours."]}}